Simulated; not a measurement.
{"formula": "AgP2", "space_group": "P2_1/c", "property": "surface energy and band edges", "of": {"face": "(1 0 -1)", "termination": "P, with P at 0.55 Å and Ag at 0.94 Å beneath it as cut"}, "method": {"name": "r²SCAN on a slab, with HSE06 for the band edges that are marked so", "program": "dft", "known_error": "In our tests on ten faces, ionisation energies were on average 0.4 eV off in HSE06 and 0.8 in r²SCAN, and up to 1.1 and 1.7 too low (MgO), and seven faces' affinities 0.3 and 0.4 eV off on average, and up to 0.9 and 1.2; the surface energy is untested."}, "notes": ["The band edges given are the crystal's own.", "Broken P–P bonds may be left dangling, and a face that rebonds can have a far lower energy and other band edges.", "The surface stress is rough: in our test on one face of a metal, it went from 0.8 to 1.9 N/m with the mesh and the thickness.", "The cut breaks 10.0 Ag–P (2.50 to 2.65 Å), 2.5 Ag–Ag (2.81 Å) and 2.5 P–P (2.24 Å) bonds per nm², for the two new faces together.", "The slab is bare and stoichiometric. A learned potential (PET-OMat) chose its cut and starting positions, from which r²SCAN relaxed it, with its middle held. A reconstruction may have been missed."], "caution": "Some of these results are doubtful; see the notes after them.", "values": {"surface_energy_J_per_m2": 0.81, "ionisation_energy_eV": 5.26, "electron_affinity_eV": 4.44, "ionisation_energy_hse06_eV": 5.48, "electron_affinity_hse06_eV": 4.25, "work_function_eV": 5.42, "gap_at_face_eV": 0.0, "tensile_surface_stress_averaged_over_directions_N_per_m": 0.9, "outer_atoms_move_out_from_slab_middle_A": {"P": 0.13}}, "structure": {"cell": {"a": 6.212, "b": 5.083, "c": 7.842, "beta": 113.36}, "sites": [["Ag", "4e", 0.142, 0.0494, 0.4016], ["P", "4e", 0.276, 0.7298, 0.6998], ["P", "4e", 0.4114, 0.0942, 0.0843]], "relaxed_in": "r²SCAN", "starting_structure": "a measured one from the Crystallography Open Database", "slab": {"atoms": 36, "thickness_A": 17.1, "surface_cell": {"a": 5.08, "b": 7.84, "gamma": 90.0}}}, "ground_state": {"method": "r²SCAN", "program": "dft", "energy_above_hull_meV_per_atom": 0, "magnetic_order": "none"}, "notes_on_the_results": {"notes": ["The face has states of its own at the Fermi level. Moments or a larger reconstruction could open a gap and lower the energy.", "In the slab's middle the Fermi level lies 0.2 eV under the crystal's gap. In a thick crystal, charge would pass between the face and the inside and bend the bands, so the ionisation energy and the affinity may be too low by about as much.", "HSE06 was run on a mesh that is coarse for a slab with no gap, so its band edges are less sure.", "Another cut of this face gives 0.83 J/m².", "The remaining notes are on the crystal's structure and ground state.", "At its size, the gap in r²SCAN is typically 20 to 40% too narrow, by our tests, and can be under half the real one."]}, "run_times": {"this_property": ["The learned potential PET-OMat, first guess at the structure, which DFT may not use (12 atoms): 8 s on 4 vCPUs (Intel Xeon).", "The learned potential PET-OMat, screening and relaxations of candidate slabs, 3 runs (at most 128 atoms): from 36 s (1 face) to 3.4 min (12 faces) on 16 vCPUs, summing to 5.2 min.", "r²SCAN relaxation in a fixed cell, 10 runs (cell with vacuum): from 14 s (24 atoms, 15 k-points, 5 steps) to 96 s (36 atoms, 40 k-points, 7 steps) on 16 vCPUs (AMD EPYC), summing to 6.6 min.", "r²SCAN single point, 12 runs: from 8 s (24 atoms, 12 k-points, cell with vacuum) to 91 s (36 atoms, 77 k-points, cell with vacuum) on 16 vCPUs (AMD EPYC), summing to 6.2 min.", "r²SCAN single point, 3 runs: from 16 s (12 atoms, 144 k-points) to 36 s (24 atoms, 12 k-points, cell with vacuum) on 4 vCPUs (AMD EPYC), summing to 69 s.", "r²SCAN single point with band energies, 2 runs (cell with vacuum): 49 s (36 atoms, 24 k-points, bands at 22 k-points) and 84 s (72 atoms, 16 k-points, bands at 20 k-points) on 16 vCPUs (AMD EPYC).", "r²SCAN single point with band energies, 2 runs (12 atoms, bands at 1 k-point): 9 s (72 k-points) and 9 s (90 k-points) on 4 vCPUs (AMD EPYC).", "HSE06 single point with band energies (12 atoms, 72 k-points, bands at 4 k-points): 40 s on 16 vCPUs (AMD EPYC).", "HSE06 single point, 4 runs (cell with vacuum): from 4.5 min (24 atoms, 12 k-points) to 17 min (48 atoms, 4 k-points) on 16 vCPUs (AMD EPYC), summing to 42 min.", "Together these used 17 vCPU-hours.", "These runs were for 4 cuts of its faces together."]}}